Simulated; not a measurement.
{"formula": "Ba3In2O6", "space_group": "I4/mmm", "property": "core-level binding energy in X-ray photoemission", "of": {"line": "In 3d5/2"}, "method": {"name": "HSE06 without the valence electrons' spin–orbit coupling, with a core electron taken out of one atom in a supercell of 44 atoms, and the valence electrons relaxed (ΔSCF)", "program": "dft", "known_error": "In our tests without moments, this calculation in HSE06 put 15 measured lines of elements past Ti too low by 0.4 to 2.8 eV, so only differences between one element's crystals should be set against measurements."}, "notes": ["The hole leaves the supercell charged. The DFT code adds 0.51 eV for its periodic images, with the electrons' permittivity of 4.1 to 4.3 that it gives in r²SCAN.", "Counted from the valence band's top, an energy tells as much of that top as of the atom's charge, and a spectrum that is counted from the Fermi level would lie higher.", "The energies are the calculation's own, with no measured line to set their scale. In the supercell, the DFT code's search for a lower state of the electrons was off. Satellites, vibrations and surfaces are left out.", "The remaining notes are on the crystal's structure and ground state.", "The gap of an oxide of Zn, Cd, In or tetravalent Sn in r²SCAN is often half the real one."], "structure": {"cell": {"a": 4.203, "c": 21.653}, "sites": [["Ba", "2a", 0, 0, 0], ["Ba", "4e", 0, 0, 0.1831], ["In", "4e", 0, 0, 0.3977], ["O", "4e", 0, 0, 0.3016], ["O", "8g", 0, 0.5, 0.084]], "relaxed_in": "r²SCAN", "starting_structure": "a measured one from the Crystallography Open Database"}, "values": {"binding_energy_from_the_valence_band_top_eV": 439.8, "counted_from": "the valence band's top"}, "ground_state": {"method": "r²SCAN", "program": "dft", "energy_above_hull_meV_per_atom": 0, "magnetic_order": "none"}, "notes_on_the_results": {"notes": ["The same calculation in plain r²SCAN gives 442.68 eV. Part of that difference is the core's own, and alike in all of the element's crystals."]}, "run_times": {"this_property": ["HSE06 single point (11 atoms, 48 k-points): 15 s on 16 vCPUs (AMD EPYC).", "r²SCAN DFPT permittivity and Born charges with their ground state (11 atoms, 100 k-points, further k-points of its own for the field's response): 11 s on 16 vCPUs (AMD EPYC).", "pydefect, image-charge correction: 2 s on 4 vCPUs (AMD EPYC).", "HSE06 ΔSCF core-level binding energy from a ground state and a spin-polarised core-hole run (44 atoms, 12 k-points): 8.8 min on 32 vCPUs (AMD EPYC).", "r²SCAN single point (11 atoms, 48 k-points): 7 s on 4 vCPUs (AMD EPYC).", "r²SCAN ΔSCF core-level binding energy from a ground state and a spin-polarised core-hole run (44 atoms, 12 k-points): 48 s on 16 vCPUs (AMD EPYC).", "Together these used 5.0 vCPU-hours."]}}